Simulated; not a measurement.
{"formula": "CuFe3(PO4)4", "space_group": "Pm", "property": "magnetic ordering temperature, exchange couplings and magnons", "method": {"name": "r²SCAN+U (U = 3 eV on Cu and 2.5 eV on Fe) fit to collinear orders' energies, with a classical Monte Carlo", "program": "The DFT code and UppASD 6.0.2", "known_error": "On oxides and fluorides with a U it was mostly too low, and came within a quarter of the measured ordering temperature for 7 of 9 in our first test but only 1 of 11 in a second, where it gave 0.1 to 2 times the measured one, and it was far too high for a ferromagnetic iodide."}, "notes": ["The couplings are from the energies of collinear orders, with the relaxed crystal held. 23 runs were made, in cells of up to 48 atoms. The k-meshes have 40 to 72 points.", "Without a U, this fit gave KCuF₃ five times its measured temperature, so with spins on Cu its temperatures may be far too high.", "The Curie–Weiss temperature is much rougher than an ordering temperature, and can have the wrong sign where couplings compete.", "A coupling's neighbours are the number of such pairs that an atom of its first site has, on average.", "With a U the couplings and magnons may still be too strong. Classical spins order too low, which can hide that in the temperature.", "An element's sites are numbered as they come in the structure.", "The remaining notes are on the crystal's structure and ground state.", "In our tests on ten oxides and oxychlorides of divalent Cu, the gap in r²SCAN with a U missed measured ones by 0.4 eV on average, and was from 1.0 too narrow to 0.4 too wide.", "r²SCAN+U can choose the wrong magnetic order, or give one to a crystal that really has none.", "Where Cu is beyond divalent, the gap and the moments can be false: r²SCAN with a U gave both to LaCuO₃, whose films are paramagnetic metals (Wang et al., arXiv:2504.07369, 2025)."], "caution": "Some of these results are doubtful; see the notes after them.", "structure": {"cell": {"a": 4.774, "b": 5.787, "c": 9.791, "beta": 90.43}, "sites": [["Cu", "1a", 0.0103, 0, 0.0004], ["Fe", "1a", 0.4129, 0, 0.4967], ["Fe", "1b", 0.506, 0.5, 0.953], ["Fe", "1b", 0.9097, 0.5, 0.4491], ["P", "1a", 0.551, 0, 0.8204], ["P", "1a", 0.8571, 0, 0.3131], ["P", "1b", 0.0646, 0.5, 0.1316], ["P", "1b", 0.3607, 0.5, 0.6307], ["O", "1a", 0.1696, 0, 0.3397], ["O", "1a", 0.237, 0, 0.8404], ["O", "1a", 0.6164, 0, 0.6691], ["O", "1a", 0.7878, 0, 0.1624], ["O", "1b", 0.1265, 0.5, 0.2835], ["O", "1b", 0.3007, 0.5, 0.7828], ["O", "1b", 0.6729, 0.5, 0.6066], ["O", "1b", 0.7514, 0.5, 0.1077], ["O", "2c", 0.2151, 0.2951, 0.0576], ["O", "2c", 0.2115, 0.2943, 0.5561], ["O", "2c", 0.7021, 0.2055, 0.8954], ["O", "2c", 0.7106, 0.2055, 0.3902]], "relaxed_in": "r²SCAN+U (U = 3 eV on Cu and 2.5 eV on Fe)", "starting_structure": "a calculated one from the Materials Project"}, "values": {"curie_temperature_K": 217, "mean_field_temperature_K": 449, "curie_weiss_temperature_K": -300, "model_keeps_the_order": true, "magnon_bandwidth_meV": 131, "spin_wave_stiffness_meV_Å2": 397, "exchange_stiffness_pJ_per_m": 1.8, "mean_spins_with_what_they_induce_μB": {"Cu": 2.0, "Fe1": 5.0, "Fe2": 5.0, "Fe3": 5.0}, "chief_couplings": [{"pair": "Cu–Fe2", "distance_Å": 3.77, "neighbours": 2, "spins": "opposed", "J_meV": -20.2}, {"pair": "Cu–Fe2", "distance_Å": 3.79, "neighbours": 2, "spins": "opposed", "J_meV": -38.6}, {"pair": "Fe1–Fe3", "distance_Å": 3.78, "neighbours": 2, "spins": "opposed", "J_meV": -13.2}, {"pair": "Fe1–Fe3", "distance_Å": 3.78, "neighbours": 2, "spins": "opposed", "J_meV": -12.7}, {"pair": "Fe1–Fe1", "distance_Å": 4.77, "neighbours": 2, "spins": "parallel", "J_meV": -2.4}, {"pair": "Fe2–Fe2", "distance_Å": 4.77, "neighbours": 2, "spins": "parallel", "J_meV": -2.1}, {"pair": "Fe3–Fe3", "distance_Å": 4.77, "neighbours": 2, "spins": "parallel", "J_meV": -1.9}, {"pair": "Fe2–Fe3", "distance_Å": 5.21, "neighbours": 1, "spins": "parallel", "J_meV": -2.6}, {"pair": "Fe2–Fe3", "distance_Å": 5.65, "neighbours": 1, "spins": "parallel", "J_meV": -2.6}, {"pair": "Cu–Fe3", "distance_Å": 5.29, "neighbours": 2, "spins": "opposed", "J_meV": -7.2}, {"pair": "Cu–Fe1", "distance_Å": 5.31, "neighbours": 1, "spins": "parallel", "J_meV": -2.1}, {"pair": "Fe1–Fe2", "distance_Å": 5.34, "neighbours": 2, "spins": "opposed", "J_meV": -2.8}]}, "ground_state": {"method": "r²SCAN+U", "program": "dft", "energy_above_hull_meV_per_atom": 47, "magnetic_order": "ferrimagnetic"}, "notes_on_the_results": {"notes": ["They are fitted to E = −Σ J e·e over pairs of unit vectors, so a positive J favours parallel spins. There are 16 couplings, out to 5.7 Å, which take in those of longer bonds. Of the couplings, 4 are too small to tell from none, and taken as none. The fit misses the energies by 0.41 meV per spin, where those energies span 95 meV per spin.", "All of one atom's couplings add up to: Cu +130, Fe1 +50.6, Fe2 +114, Fe3 +57.3 meV. In such a sum each counts as positive where it favours this order. In the model, parallel spins lie 95 meV per spin above this order, with the structure held.", "In the model this order is stable against every small turn, so no spiral, canting or other order lies lower.", "Near its ordering temperature its more weakly coupled spins have lost most of their order, which loosens the ties among the rest. So that temperature is from a second Monte Carlo, on a larger sample that is shaped for the stiffness left there. It is only an estimate, and may be the temperature at which the order spreads across one of that sample's layers. In a ferrimagnet the Curie–Weiss temperature describes only the susceptibility far above the transition, and says little about the transition itself.", "The magnons are from linear spin-wave theory without anisotropy. Their stiffness is the geometric mean of three principal values that run from 130 to 1000 meV Å².", "With the same couplings, quantum spins that all had one S would have mean-field and Curie–Weiss temperatures (S + 1)/S times as large as these classical ones. But the model's moments differ in size, and if the real spins do too, no such factor holds."]}, "run_times": {"this_property": ["r²SCAN+U single point, 23 runs (spin-polarised): from 18 s (24 atoms, 72 k-points) to 88 s (48 atoms, 40 k-points) on 16 vCPUs, summing to 15 min.", "UppASD, classical Heisenberg Monte Carlo temperature scan with the model's ground state and spin waves (4 spins and 18 couplings per cell, supercells of some thousands of spins): 33 s on 16 vCPUs (AMD EPYC).", "UppASD, classical Heisenberg Monte Carlo temperature scan on a larger sample (a supercell of some tens of thousands of spins): 2.2 min on 16 vCPUs (AMD EPYC).", "Together these used 4.8 vCPU-hours."]}}